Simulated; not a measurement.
{"formula": "Sr6NiCu", "space_group": "P-31c", "property": "electric field gradients and quadrupole couplings", "method": {"name": "r²SCAN", "program": "dft", "known_error": "These runs use the DFT code's usual PAW data, as the ground state did."}, "notes": ["The gradients are for atoms at rest. Vzz is the tensor's principal value of largest size. A coupling is the size of eQVzz/h, for the isotope's tabulated quadrupole moment Q (Stone, IAEA, INDC(NDS)-0833, 2021).", "The remaining notes are on the crystal's structure and ground state.", "r²SCAN can give a metal moments that are too large, or that the real one lacks, and can choose the wrong order."], "caution": "Some of these results are doubtful; see the notes after them.", "structure": {"cell": {"a": 7.446, "c": 14.307}, "sites": [["Sr", "12i", 0.0053, 0.3266, 0.1218], ["Ni", "2b", 0, 0, 0], ["Cu", "2c", "1/3", "2/3", 0.25]], "relaxed_in": "r²SCAN", "starting_structure": "a calculated one from the Alexandria database"}, "values": {"sites": {"Sr": {"Vzz_1e21_V_per_m2": -4.84, "asymmetry": 0.3, "isotope": "87Sr", "quadrupole_coupling_size_MHz": 35.7, "highest_NQR_line_MHz": 5.91}, "Ni": {"Vzz_1e21_V_per_m2": null}, "Cu": {"Vzz_1e21_V_per_m2": 0.71, "asymmetry": 0.0, "Vzz_axis": "along c", "isotope": "63Cu", "quadrupole_coupling_size_MHz": 3.76, "highest_NQR_line_MHz": 1.88}}}, "ground_state": {"method": "r²SCAN", "program": "dft", "energy_above_hull_meV_per_atom": null, "magnetic_order": "antiferromagnetic", "kind_of_order_is_decided_in_this_method": false}, "notes_on_the_results": {"notes": ["In 10²¹ V/m², Vzz comes out as +0.05 (asymmetry 0.00) at Ni. That isn't given as a value, since it changes much with the k-points.", "At Cu, a coarser mesh of k-points changes the gradient by 5%.", "At Sr, a coarser mesh of k-points may change the gradient by up to a quarter, or by 0.04 × 10²¹ V/m² where it is small.", "The gradients are those of the magnetic state, whose order, uneven filling of the orbitals or slight distortion can give a site a gradient or an asymmetry that the structure's symmetry forbids. Where it makes a site's atoms differ, the largest is given. Vzz runs from +0.69 to +0.71 at Cu. An NQR line leaves out the hyperfine field of that order, which would split it.", "The remaining notes are on the crystal's structure and ground state.", "The magnetic order is undecided, since the lowest states are too close to rank with confidence.", "We don't give the energy above the hull, which is in doubt."]}, "run_times": {"this_property": ["r²SCAN single point with electric field gradients (32 atoms, 98 k-points, spin-polarised): 15 min on 16 vCPUs (Intel Xeon).", "r²SCAN single point with electric field gradients on a coarser k-mesh as a check (32 atoms, 48 k-points, spin-polarised): 7.2 min on 16 vCPUs (Intel Xeon).", "Together these used 6.0 vCPU-hours."]}}